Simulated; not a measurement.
{"formula": "LiSr2TaN3F", "space_group": "Pbca", "property": "spin–orbit splittings at the band edges", "method": {"name": "r²SCAN with spin–orbit coupling", "program": "dft", "known_error": "In our tests on 11 semiconductors with no atom heavier than tellurium, r²SCAN's split-off energies were typically 5% under the measured ones (in Carrier and Wei, arXiv:cond-mat/0403409), while its gaps are usually too narrow, and its spin splittings have had only one test against measurement (Sakano et al., arXiv:1205.3005)."}, "notes": ["The bands, and so the gap, were made self-consistent with spin–orbit coupling, with no atom moved.", "The crystal has an inversion, which with time reversal keeps every level twofold, so no band's spins are split.", "Coordinates of k are in the reciprocal axes of the conventional cell.", "The remaining notes are on the crystal's structure and ground state.", "The gap in r²SCAN is typically 20 to 30% too narrow, by our tests."], "structure": {"cell": {"a": 5.626, "b": 15.869, "c": 10.747}, "sites": [["Li", "8c", 0.2064, 0.0219, 0.1657], ["Sr", "8c", 0.2047, 0.0854, 0.4497], ["Sr", "8c", 0.2184, 0.2149, 0.1311], ["Ta", "8c", 0.1642, 0.1339, 0.8447], ["N", "8c", 0.1778, 0.611, 0.6805], ["N", "8c", 0.1906, 0.249, 0.3818], ["N", "8c", 0.2488, 0.5754, 0.994], ["F", "8c", 0.0431, 0.5825, 0.2552]], "relaxed_in": "r²SCAN", "starting_structure": "a calculated one from the Materials Project"}, "values": {"r²SCAN_gap_without_the_coupling_eV": 3.4, "r²SCAN_gap_with_the_coupling_eV": 3.38, "valence_top_at": "Γ", "conduction_bottom_at": "near k = (0.1, 0, 0.25)", "valence_spin_splitting_meV": 0, "valence_spin_splitting_coefficient_α_eV_Å": 0, "conduction_spin_splitting_meV": 0, "conduction_spin_splitting_coefficient_α_eV_Å": 0}, "ground_state": {"method": "r²SCAN", "program": "dft", "energy_above_hull_meV_per_atom": 0, "magnetic_order": "none"}, "notes_on_the_results": {"notes": ["Without the coupling, neither edge is a threefold level that lies clear of the other bands, so no split-off energy is given."]}, "run_times": {"this_property": ["r²SCAN+SOC single point with band energies (64 atoms, 12 k-points, with a search for the band edges over many further k-points): 86 s on 16 vCPUs (AMD EPYC)."]}}